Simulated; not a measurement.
{"series": "Planar faults in diamond-cubic Si", "what_changes": "the fault or slip", "about": "These values are gathered from the members' own records, and the series may have further members that aren't given here. A pair of members is compared in the methods that have both. The methods disagree on it if two put it in opposite orders, each by more than any stated margin, and it's otherwise too close to tell if one is within that margin. Signs are counted likewise. A percentage is null where the mean size is within the margin. Agreement between methods doesn't show that they're right.", "quantities": [{"quantity": "the fault's energy, in mJ/m²", "methods_and_checks": ["r²SCAN relaxed a member in the DFT code, with plane waves and PAW, and any other functional is a single point on that structure, scaled to its own volume but for HSE06 and TASK. Against measured intrinsic, I2 and single Shockley faults in 20 semiconductors, the median error was 10% (6 mJ/m²) in r²SCAN, 11% in HSE06, 18% in PBEsol and 29% in LDA. r²SCAN missed by a factor of 1.7 to 4.6 in ZnO, where it was low, and in GaN, InN, BeO, ZnS and ZnSe, where it was high. Other stackings' energies weren't checked."], "members": [{"member": "coherent twin boundary on (1 1 1)", "r2SCAN": 18.8, "HSE06": 19.0, "PBEsol": 6.8, "LDA": 7.0}, {"member": "extrinsic stacking fault on (1 1 1)", "r2SCAN": 41.8, "HSE06": 41.5, "PBEsol": 19.4, "LDA": 20.2}, {"member": "inclusion of four hexagonally stacked layers on (1 1 1)", "r2SCAN": 122.0, "HSE06": 117.0, "PBEsol": 84.9, "LDA": 89.1}, {"member": "intrinsic stacking fault on (1 1 1)", "r2SCAN": 54.6, "HSE06": 52.7, "PBEsol": 34.5, "LDA": 36.2}, {"member": "twin lamella three spacings thick on (1 1 1)", "r2SCAN": 38.6, "HSE06": 38.8, "PBEsol": 15.2, "LDA": 15.8}], "agreement": {"margin": 2.0, "all methods": {"on_each_member's_sign": {"agree": 5, "disagree": 0}, "on_each_pair's_order": {"agree": 10, "disagree": 0}}, "HSE06 against r2SCAN": {"on_each_member's_sign": {"agree": 5, "disagree": 0}, "on_each_pair's_order": {"agree": 10, "disagree": 0}, "mean_difference": -1.36, "mean_absolute_difference_as_percent_of_the_mean_size": 2.8, "mean_absolute_difference_in_changes_between_members_as_percent_of_their_mean_size": 5.6}, "PBEsol against r2SCAN": {"on_each_member's_sign": {"agree": 5, "disagree": 0}, "on_each_pair's_order": {"agree": 10, "disagree": 0}, "mean_difference": -23.0, "mean_absolute_difference_as_percent_of_the_mean_size": 41.7, "mean_absolute_difference_in_changes_between_members_as_percent_of_their_mean_size": 24.1}, "LDA against r2SCAN": {"on_each_member's_sign": {"agree": 5, "disagree": 0}, "on_each_pair's_order": {"agree": 10, "disagree": 0}, "mean_difference": -21.5, "mean_absolute_difference_as_percent_of_the_mean_size": 39.0, "mean_absolute_difference_in_changes_between_members_as_percent_of_their_mean_size": 21.0}}}, {"quantity": "the narrowing of the gap in the repeated cell, in eV", "methods_and_checks": ["Repeating the fault confines an edge that it doesn't bind, which lessens a narrowing or makes it negative. A lone fault has no such part. r²SCAN relaxed a member in the DFT code, with plane waves and PAW, and any other functional is a single point on that structure, scaled to its own volume but for HSE06 and TASK. Against 12 measured falls of an exciton's energy at stacking faults, HSE06's narrowing had a median error of 23% (0.03 eV). It was within 15% for six of seven faults in 4H-SiC and 78% too large for the (4,1) fault, and 31 to 52% too small in GaN, ZnO and GaAs. Other boundaries' levels weren't checked. Cells half as long again moved five narrowings by 0.02 eV (14%) on average, and more than doubled 3C-SiC's, which is polar."], "members": [{"member": "coherent twin boundary on (1 1 1)", "HSE06": -0.013, "r2SCAN": -0.012, "TASK": -0.019}, {"member": "extrinsic stacking fault on (1 1 1)", "HSE06": 0.022, "r2SCAN": 0.021, "TASK": 0.014}, {"member": "inclusion of four hexagonally stacked layers on (1 1 1)", "HSE06": 0.1, "r2SCAN": 0.093, "TASK": 0.088}, {"member": "intrinsic stacking fault on (1 1 1)", "HSE06": 0.04, "r2SCAN": 0.038, "TASK": 0.028}, {"member": "twin lamella three spacings thick on (1 1 1)", "HSE06": 0.014, "r2SCAN": 0.014, "TASK": 0.007}], "agreement": {"margin": 0.01, "all methods": {"on_each_member's_sign": {"agree": 4, "disagree": 0, "too_close_to_tell": 1}, "on_each_pair's_order": {"agree": 9, "disagree": 0, "too_close_to_tell": 1}}, "r2SCAN against HSE06": {"on_each_member's_sign": {"agree": 5, "disagree": 0}, "on_each_pair's_order": {"agree": 9, "disagree": 0, "too_close_to_tell": 1}, "mean_difference": -0.0018, "mean_absolute_difference_as_percent_of_the_mean_size": 5.8, "mean_absolute_difference_in_changes_between_members_as_percent_of_their_mean_size": 7.1}, "TASK against HSE06": {"on_each_member's_sign": {"agree": 4, "disagree": 0, "too_close_to_tell": 1}, "on_each_pair's_order": {"agree": 9, "disagree": 0, "too_close_to_tell": 1}, "mean_difference": -0.009, "mean_absolute_difference_as_percent_of_the_mean_size": 23.8, "mean_absolute_difference_in_changes_between_members_as_percent_of_their_mean_size": 6.7}}}]}